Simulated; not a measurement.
{"formula": "PbSe", "space_group": "Fm-3m", "property": "surface energy and band edges", "of": {"face": "(1 1 1)", "termination": "half a plane of Pb, with Se at 1.77 Å beneath it as cut"}, "method": {"name": "r²SCAN+rVV10 on a slab, with HSE06 for the band edges that are marked so", "program": "dft", "known_error": "In our tests on ten faces, ionisation energies were on average 0.4 eV off in HSE06 and 0.8 in r²SCAN, and up to 1.1 and 1.7 too low (MgO), and seven faces' affinities 0.3 and 0.4 eV off on average, and up to 0.9 and 1.2; the surface energy is untested."}, "notes": ["The cut leaves half of one plane on each side, and a face that ends in a whole plane can have very different values.", "The cut breaks 18.4 Pb–Se (3.07 Å) bonds per nm², for the two new faces together.", "The slab is bare and stoichiometric. A learned potential (PET-OMat) chose its cut and starting positions, from which r²SCAN+rVV10 relaxed it, with its middle held. A reconstruction may have been missed.", "The remaining notes are on the crystal's structure and ground state.", "Without spin–orbit coupling, the gap in r²SCAN+rVV10 of a compound of Pb, Bi or Po can be far wider than the real one, as it is in PbTe and Bi₂Te₃.", "With spin–orbit coupling a gap in r²SCAN+rVV10 is usually too narrow, so it needn't be nearer the real one than the gap without."], "caution": "Some of these results are doubtful; see the notes after them.", "structure": {"cell": {"a": 6.14}, "sites": [["Pb", "4a", 0, 0, 0], ["Se", "4b", 0.5, 0.5, 0.5]], "relaxed_in": "r²SCAN+rVV10", "starting_structure": "a calculated one from the Materials Project", "slab": {"atoms": 24, "thickness_A": 21.3, "surface_cell": {"a": 4.34, "b": 7.52, "gamma": 90.0}}}, "values": {"surface_energy_J_per_m2": 0.53, "ionisation_energy_eV": 3.99, "electron_affinity_eV": 3.42, "ionisation_energy_hse06_eV": 4.05, "electron_affinity_hse06_eV": 3.32, "gap_at_face_eV": 0.56, "tensile_surface_stress_averaged_over_directions_N_per_m": 0.3, "outer_atoms_move_out_from_slab_middle_A": {"Pb": -0.36}}, "measured": ["Measured on PbSe (Fm-3m): electron affinity 4.2 eV."], "ground_state": {"method": "r²SCAN+rVV10", "program": "dft", "energy_above_hull_meV_per_atom": 0, "magnetic_order": "none"}, "notes_on_the_results": {"notes": ["The values leave out spin–orbit coupling, which takes the crystal's gap from 0.56 to 0.00 eV, and can move both band edges. If it inverts the bands, the real face may have states that cross the gap.", "The remaining notes are on the crystal's structure and ground state.", "The crystal's relaxation began in space group Pnma with 8 atoms in the primitive cell, and ended within 0.03 Å of the higher symmetry of space group Fm-3m.", "An estimate puts this formula's other structure higher. It rests on a stored DFT result in the DFT code's r²SCAN+rVV10."]}, "run_times": {"this_property": ["The learned potential PET-OMat, first guess at the structure, which DFT may not use (2 atoms): 8 s on 4 vCPUs (AMD EPYC).", "The learned potential PET-OMat, screening and relaxations of candidate slabs, 3 runs (at most 128 atoms): from 24 s (1 face) to 69 s (8 faces) on 16 vCPUs (AMD EPYC), summing to 2.1 min.", "r²SCAN+rVV10 relaxation in a fixed cell (10 atoms, 36 k-points, cell with vacuum, 4 steps): 13 s on 4 vCPUs (AMD EPYC).", "r²SCAN+rVV10 relaxation in a fixed cell, 7 runs (cell with vacuum): from 12 s (14 atoms, 36 k-points, 4 steps) to 84 s (60 atoms, 8 k-points, 4 steps) on 16 vCPUs, summing to 3.8 min.", "r²SCAN+rVV10 single point, 9 runs: from 6 s (2 atoms, 539 k-points) to 27 s (4 atoms, 375 k-points) on 4 vCPUs (AMD EPYC), summing to 2.1 min.", "r²SCAN+rVV10 single point, 7 runs (cell with vacuum): from 9 s (22 atoms, 25 k-points) to 52 s (60 atoms, 15 k-points) on 16 vCPUs (AMD EPYC), summing to 2.5 min.", "r²SCAN+rVV10 single point with band energies, 4 runs (cell with vacuum): from 22 s (14 atoms, 49 k-points, bands at 23 k-points) to 86 s (60 atoms, 15 k-points, bands at 14 k-points) on 16 vCPUs (AMD EPYC), summing to 2.8 min.", "r²SCAN+rVV10 single point with band energies, 2 runs (2 atoms, bands at 1 k-point): 3 s (6×6×6 k-mesh) and 4 s (7×7×7 k-mesh) on 4 vCPUs (AMD EPYC).", "HSE06 single point (2 atoms, 6×6×6 k-mesh): 6 s on 16 vCPUs (AMD EPYC).", "HSE06 single point, 3 runs (cell with vacuum): from 29 s (10 atoms, 16 k-points) to 5.7 min (22 atoms, 9 k-points) on 16 vCPUs (AMD EPYC), summing to 10 min.", "HSE06 single point (44 atoms, 6 k-points, cell with vacuum): 43 min on 32 vCPUs (AMD EPYC).", "Together these used 29 vCPU-hours.", "These runs were for 4 cuts of its faces together."]}}